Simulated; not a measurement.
{"formula": "VCr7", "space_group": "I4/mmm", "property": "relaxed structure and formation energy", "method": {"name": "r²SCAN", "program": "dft", "known_error": "On magnetic metals in our tests, it missed measured formation enthalpies by 0.08 eV per atom and volumes by 2% on average. Its competing phases and elements may have used any of our builds. Put on one zero, their energies agreed within 0.13 meV per atom in nine of ten, but about one magnetic run in fifty ended in another state."}, "notes": ["A learned potential took the relaxation's first steps, and DFT finished it. No distortion of lower symmetry was looked for, except any that an order of spins or orbitals brings, so the crystal may be unstable against one.", "The hull is built from a list of measured and predicted phases of these elements, in the same method. Most of those were relaxed by a learned potential and then loosely by DFT, which in a few left the potential's cell as it was.", "In our tests the cohesive energies of 22 transition metals missed by 0.4 eV per atom on average, and a compound carries its elements' errors in proportion.", "The states at the Fermi level are averaged over about 0.1 eV.", "A label such as Cr1 counts that element's sites, in the structure's order.", "The formation energy is relative to bcc V and antiferromagnetic bcc Cr.", "Our list of phases has no other structure of this formula, so none was compared.", "r²SCAN puts the magnetic metals Cr, Fe and Co too low in energy beside many of their compounds, so one that has been made can seem unstable, most of all where that element is among its competing phases. In our tests, the formation energies of CoSb, Co₂P, Zr₂Co, HfCo₂, FeGe, FeSi and Cr₃Si lay about 0.1 to 0.2 eV per atom above measured ones, but those of Pt's alloys with Cr or Fe (CrPt₃, FePt, FePt₃ and Fe₃Pt) lay about as far below.", "r²SCAN can give a metal moments that are too large, or that the real one lacks, and can choose the wrong order."], "values": {"formation_energy_eV_per_atom": 0.012, "energy_above_hull_meV_per_atom": 12, "cohesive_energy_eV_per_atom": 3.62, "band_gap_eV": 0.0, "states_at_fermi_level_per_eV_per_atom": 0.43, "unenhanced_sommerfeld_coefficient_mJ_per_K2_per_mol_of_atoms": 1.01, "density_g_per_cm3": 6.65, "volume_Å3_per_atom": 12.94, "magnetic_order": "ferrimagnetic", "kind_of_order_is_decided_in_this_method": true, "net_moment_μB_per_formula_unit": 0.18, "dimensions_of_bonding": 3, "is_polar": false, "nearest_neighbours_Å": {"Cr–Cr": 2.56, "V–Cr": 2.56}, "neighbours": {"V": "14 Cr (8 at 2.56, 4 at 2.96 and 2 at 2.97 Å)", "Cr1": "10 Cr (8 at 2.56 and 2 at 2.95 Å) and 4 V at 2.96 Å", "Cr2": "13 Cr (8 at 2.56 to 2.57 and 5 at 2.95 to 2.96 Å) and 1 V at 2.97 Å", "Cr3": "12 Cr (4 at 2.56, 2 at 2.57 and 6 at 2.96 Å) and 2 V at 2.56 Å"}, "lowest_mixture_of_other_formulas": [{"formula": "Cr", "share_of_atoms": 0.875}, {"formula": "V", "share_of_atoms": 0.125}], "energy_above_that_mixture_meV_per_atom": 12}, "structure": {"cell": {"a": 4.181, "c": 11.846}, "sites": [["V", "2a", 0, 0, 0], ["Cr", "2b", 0, 0, 0.5], ["Cr", "4e", 0, 0, 0.2506], ["Cr", "8g", 0, 0.5, 0.1251]], "relaxed_in": "r²SCAN", "before_relaxation": {"source": "a calculated one from the Alexandria database", "space_group": "I4/mmm", "cell": {"a": 4.05, "c": 11.461}, "sites": [["V", "2a", 0, 0, 0], ["Cr", "2b", 0, 0, 0.5], ["Cr", "4e", 0, 0, 0.2497], ["Cr", "8g", 0, 0.5, 0.1261]]}}, "run_times": {"relaxation_and_ground_state": ["The learned potential PET-OMat, first guess at the structure, which DFT may not use (8 atoms): 10 s on 4 vCPUs (AMD EPYC).", "r²SCAN single point, 6 runs (8 atoms, spin-polarised): from 60 s (100 k-points) to 2.7 min (288 k-points, light settings) on 4 vCPUs (Intel Xeon), summing to 10 min.", "r²SCAN relaxation, 2 runs (8 atoms, 400 k-points): 18 s (5 steps) and 20 s (7 steps) on 4 vCPUs (Intel Xeon).", "r²SCAN relaxation, 2 runs (8 atoms): 3 s (864 k-points, 5 steps) and 28 s (400 k-points, spin-polarised, 7 steps) on 16 vCPUs (AMD EPYC).", "r²SCAN single point, 50 runs: from 13 s (8 atoms, 392 k-points, light settings) to 3.2 min (16 atoms, 196 k-points, spin-polarised, light settings) on 4 vCPUs (Intel Xeon), summing to 34 min.", "r²SCAN single point, 10 runs (16 atoms, spin-polarised, light settings): from 11 s (200 k-points) to 61 s (288 k-points) on 16 vCPUs, summing to 5.0 min.", "r²SCAN single point with band energies (8 atoms, 864 k-points, bands at 187 k-points, spin-polarised): 21 s on 16 vCPUs (Intel Xeon).", "Together these used 4.6 vCPU-hours."]}}